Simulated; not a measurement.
{"material": "amorphous SiO₂/largely crystalline HfO₂ with an oxide layer of 50% Ba and 50% Li", "family": "dipole layers between amorphous silica and largely crystalline hafnia", "design": {"dopant": "Li", "codopant": "Ba", "share": 50}, "added_cations_1e14_per_cm2": {"Ba": 3.63, "Li": 3.63}, "method": "Learned potentials made this structure. NEP89 quenched the two films, and PET-MAD relaxed them, and then, with every mass set to 25 u, melted the middle of the stack at 5000 K, held it at 3200 K for 4.5 ps, cooled it to 1400 K in 9 ps and then to 100 K, and relaxed it. r²SCAN at 500 eV (PAW, Γ point, dipole correction) then relaxed it for up to 12 steps, towards 0.12 eV/Å. Atoms tagged 0 stayed where the potentials put them, and those tagged 2 moved as one body. The undoped stacks' and crystalline oxides' values were calculated beforehand in the DFT code, with the same PAW files. A threshold shift is the vacuum step of a blank, which is the same stack with a layer of HfO₂, less this stack's.", "check_against_measurements": "This method missed its check: for six elements, differences between mean shifts were 0.32 V off, where 0.25 was allowed and predicting no change gives 0.44. That supports a large change's direction, and not its size. The other quantities are unchecked. No measured shift was compared for Ba. No measured shift was compared for Li.", "limits": "There is no silicon channel, gate metal or fixed charge, and the layer was put at the interface by hand. The potentials have no explicit long-range electrostatics. PET-MAD's energies favour large dipoles more than r²SCAN's do, so it probably exaggerates differences between layers. The slab's free faces can set its gap. The melt's height is fixed by an assumed volume for each oxide, which the added thickness mostly repeats.", "note": "This is one small glass. Its step scatters from glass to glass by 0.6 to 1.2 V, depending on the layer, so only the mean of many is a prediction. A state's shares are as the DFT code divides it among the atoms, and another division would give other shares.", "zero_of_the_shifts": "The blank only adds HfO₂ to HfO₂, which should shift nothing, yet its vacuum step lies 0.26 ± 0.05 V from that of the stack with no layer, for an unknown cause. So the zero of these shifts is unsure by about that much, and those from the blank were mostly more negative than the measured ones.", "threshold_shift_of_all_cells_V": {"mean": -1.158, "standard_error": 0.077, "cells": 126, "mean_from_the_stack_with_no_layer": -0.893}, "r2SCAN": {"vacuum_step_hafnia_less_silica_eV": -1.03, "slab_gap_eV": 4.2, "highest_filled_state_shares": {"Si": 0.02, "O": 0.94, "Hf": 0.02, "Li": 0.01, "Ba": 0.01}, "lowest_empty_state_shares": {"Si": 0.0, "O": 0.4, "Hf": 0.6, "Li": 0.0, "Ba": 0.0}, "threshold_shift_V": -0.575, "largest_force_left_eV_per_angstrom": 0.086, "dopants": {"Ba": {"effective_coordination_number": 5.13, "oxygen_bond_angstrom": 2.667, "share_of_its_oxygens_on_Si": 0.74, "share_of_its_oxygens_on_Hf": 0.42}, "Li": {"effective_coordination_number": 3.21, "oxygen_bond_angstrom": 1.968, "share_of_its_oxygens_on_Si": 0.87, "share_of_its_oxygens_on_Hf": 0.2}}, "Si_O_Si_bridges": 42, "oxygens_on_one_Si": 12, "O_O_bonds": 0}, "structure_from_the_learned_potentials": {"cell_angstrom": [10.5, 10.5, 28.0], "elements": "Si Si O O Si O O Si O Si Si Si O O O O Si Si O O O O Si O O O O O Si O Si O O O O O Si O Si O Si O O O O O O O O O Si O Si Si Si Si O Si O O O O O Si Si O O O O O O Si O Hf O Hf O O O O O O O O O Hf O Hf Hf O O O O O O Hf Hf O Hf Hf O O O O O O Hf Hf O Hf Hf Hf O O Hf O Hf O O Hf O Hf O O Hf Hf O Hf O O O O O O Hf O O O O Hf O Hf O O Li Ba O Ba Li Ba O O O O Li O Ba Li", "tags": "01100001000110100010110101011010010101101011100000010111000111101101010122212111112121121221121211112112222111212221222222221211222111221122111111111111111111", "positions_angstrom": [[4.136, 7.156, 6.224], [5.449, 3.329, 14.435], [1.403, 4.816, 12.098], [8.192, 3.64, 8.543], [0.783, 10.255, 5.876], [3.46, 0.611, 8.909], [5.888, 6.121, 8.443], [2.627, 7.556, 14.835], [10.328, 5.417, 7.821], [1.398, 2.364, 6.37], [1.23, 7.497, 5.796], [6.37, 6.179, 13.909], [3.993, 2.821, 14.748], [1.045, 3.868, 5.946], [2.764, 2.719, 10.172], [9.166, 0.664, 8.742], [3.33, 0.616, 7.301], [4.938, 7.411, 8.84], [1.279, 7.932, 15.736], [4.761, 0.127, 6.762], [6.153, 2.69, 13.099], [8.939, 7.357, 11.975], [5.347, 4.935, 7.421], [3.055, 0.338, 11.556], [4.253, 4.158, 8.33], [5.806, 7.07, 12.754], [7.31, 9.97, 6.978], [1.36, 5.975, 9.495], [10.156, 8.099, 11.124], [4.71, 5.647, 6.105], [8.771, 3.694, 10.079], [0.608, 2.029, 7.751], [0.932, 1.259, 5.241], [1.081, 0.693, 9.943], [3.703, 7.352, 7.783], [3.42, 5.192, 10.73], [5.804, 9.42, 7.046], [5.253, 3.25, 10.659], [8.922, 5.783, 12.366], [8.168, 1.87, 6.596], [0.003, 1.538, 9.137], [9.794, 10.191, 6.473], [7.781, 3.018, 11.134], [6.555, 0.803, 11.247], [2.83, 8.562, 13.617], [0.265, 6.257, 5.352], [1.03, 7.616, 7.425], [5.348, 8.243, 5.978], [2.071, 10.156, 6.895], [5.714, 8.797, 8.55], [7.937, 3.423, 6.969], [10.109, 2.792, 10.062], [8.584, 0.428, 7.22], [2.649, 1.071, 10.21], [3.926, 3.829, 9.918], [1.896, 5.886, 10.982], [6.418, 3.913, 6.792], [10.377, 4.962, 6.259], [2.784, 7.264, 5.368], [4.445, 7.577, 10.333], [1.175, 7.383, 11.5], [9.145, 5.066, 10.904], [2.19, 5.987, 14.296], [0.256, 6.779, 8.59], [6.347, 2.353, 11.506], [9.996, 9.599, 11.574], [2.973, 2.084, 6.672], [9.869, 7.727, 9.534], [0.846, 8.879, 5.025], [10.071, 5.763, 13.537], [8.918, 4.305, 6.014], [1.029, 5.016, 13.696], [3.516, 0.209, 22.911], [10.135, 7.207, 21.447], [6.002, 1.958, 21.147], [8.49, 5.612, 18.728], [5.999, 5.457, 21.154], [4.731, 7.055, 19.188], [7.588, 0.294, 18.264], [7.438, 3.463, 18.856], [4.599, 5.225, 17.218], [9.889, 8.945, 17.181], [0.75, 8.956, 21.155], [9.868, 7.248, 19.289], [0.748, 5.458, 21.16], [0.784, 7.243, 17.673], [6.512, 3.104, 15.67], [2.222, 1.958, 22.539], [4.862, 0.188, 16.35], [8.764, 3.706, 22.916], [8.725, 1.963, 20.951], [5.045, 8.984, 17.422], [9.962, 0.261, 19.34], [3.478, 1.964, 20.955], [3.93, 7.246, 15.76], [10.135, 3.707, 21.444], [3.346, 2.051, 18.861], [0.786, 3.651, 14.484], [0.641, 3.775, 17.699], [8.716, 1.858, 18.801], [6.0, 8.956, 21.152], [0.08, 0.357, 15.063], [9.949, 3.789, 19.314], [3.476, 8.955, 20.958], [3.513, 3.707, 22.913], [8.722, 5.456, 20.959], [2.221, 5.456, 22.544], [3.565, 8.772, 18.889], [6.008, 0.008, 14.883], [8.655, 9.136, 18.749], [2.221, 8.956, 22.542], [1.096, 0.047, 16.735], [8.764, 0.21, 22.906], [8.762, 7.207, 22.917], [7.47, 8.956, 22.54], [2.926, 0.079, 15.874], [10.138, 0.208, 21.438], [6.323, 3.706, 22.965], [3.473, 5.456, 20.957], [7.472, 1.958, 22.536], [3.513, 7.206, 22.912], [4.888, 0.208, 21.441], [6.325, 0.209, 22.965], [1.073, 3.706, 22.971], [3.285, 5.411, 18.812], [7.47, 5.456, 22.542], [5.325, 4.975, 14.298], [5.945, 3.695, 17.575], [1.075, 0.208, 22.965], [1.072, 7.209, 22.975], [6.322, 7.208, 22.968], [4.654, 3.689, 19.3], [4.12, 0.201, 19.315], [1.7, 1.805, 17.61], [4.884, 3.707, 21.44], [8.724, 8.953, 20.957], [2.127, 3.737, 19.118], [1.841, 9.198, 18.033], [0.75, 1.959, 21.152], [4.885, 7.205, 21.441], [7.43, 7.568, 18.318], [5.759, 7.021, 17.015], [6.796, 7.053, 15.225], [1.881, 5.416, 17.234], [4.849, 6.293, 11.46], [9.354, 8.601, 14.603], [2.196, 7.09, 19.119], [2.174, 1.501, 13.731], [8.344, 0.119, 10.769], [5.201, 9.448, 12.507], [7.642, 5.322, 13.226], [7.053, 5.393, 17.336], [4.77, 1.955, 17.407], [9.91, 5.552, 17.339], [2.178, 9.04, 11.981], [9.648, 2.411, 17.106], [8.838, 2.375, 14.704], [3.576, 5.199, 15.527]]}, "structure_after_r2SCAN": {"cell_angstrom": [10.5, 10.5, 28.0], "elements": "Si Si O O Si O O Si O Si Si Si O O O O Si Si O O O O Si O O O O O Si O Si O O O O O Si O Si O Si O O O O O O O O O Si O Si Si Si Si O Si O O O O O Si Si O O O O O O Si O Hf O Hf O O O O O O O O O Hf O Hf Hf O O O O O O Hf Hf O Hf Hf O O O O O O Hf Hf O Hf Hf Hf O O Hf O Hf O O Hf O Hf O O Hf Hf O Hf O O O O O O Hf O O O O Hf O Hf O O Li Ba O Ba Li Ba O O O O Li O Ba Li", "tags": "01100001000110100010110101011010010101101011100000010111000111101101010122212111112121121221121211112112222111212221222222221211222111221122111111111111111111", "positions_angstrom": [[4.136, 7.156, 6.224], [5.385, 3.201, 14.312], [1.294, 4.661, 11.969], [8.192, 3.64, 8.543], [0.783, 10.255, 5.876], [3.46, 0.611, 8.909], [5.888, 6.121, 8.443], [2.557, 7.383, 14.706], [10.328, 5.417, 7.821], [1.398, 2.364, 6.37], [1.23, 7.497, 5.796], [6.34, 6.057, 13.821], [3.913, 2.742, 14.627], [1.045, 3.868, 5.946], [2.732, 2.697, 10.144], [9.166, 0.664, 8.742], [3.33, 0.616, 7.301], [4.938, 7.411, 8.84], [1.157, 7.652, 15.547], [4.761, 0.127, 6.762], [6.102, 2.533, 13.0], [8.894, 7.303, 11.954], [5.347, 4.935, 7.421], [3.028, 0.299, 11.532], [4.253, 4.158, 8.33], [5.847, 6.98, 12.658], [7.31, 9.97, 6.978], [1.404, 5.984, 9.446], [10.143, 8.02, 11.135], [4.71, 5.647, 6.105], [8.762, 3.662, 10.07], [0.608, 2.029, 7.751], [0.932, 1.259, 5.241], [1.067, 0.654, 9.92], [3.703, 7.352, 7.783], [3.4, 5.135, 10.741], [5.804, 9.42, 7.046], [5.247, 3.171, 10.587], [8.895, 5.725, 12.326], [8.168, 1.87, 6.596], [0.006, 1.53, 9.133], [9.794, 10.191, 6.473], [7.77, 2.986, 11.118], [6.587, 0.729, 11.092], [2.793, 8.432, 13.529], [0.265, 6.257, 5.352], [1.03, 7.616, 7.425], [5.348, 8.243, 5.978], [2.071, 10.156, 6.895], [5.714, 8.797, 8.55], [7.937, 3.423, 6.969], [10.108, 2.768, 10.072], [8.584, 0.428, 7.22], [2.627, 1.051, 10.2], [3.912, 3.79, 9.904], [1.855, 5.793, 10.952], [6.418, 3.913, 6.792], [10.377, 4.962, 6.259], [2.784, 7.264, 5.368], [4.425, 7.545, 10.322], [1.126, 7.265, 11.506], [9.125, 5.048, 10.852], [2.213, 5.816, 14.098], [0.256, 6.779, 8.59], [6.343, 2.261, 11.411], [10.048, 9.522, 11.59], [2.973, 2.084, 6.672], [9.854, 7.7, 9.535], [0.846, 8.879, 5.025], [10.063, 5.688, 13.469], [8.918, 4.305, 6.014], [0.992, 4.88, 13.582], [3.459, 0.056, 22.755], [10.079, 7.054, 21.292], [5.945, 1.804, 20.992], [8.44, 5.445, 18.583], [5.942, 5.303, 20.999], [4.658, 6.916, 19.029], [7.534, 0.124, 18.167], [7.38, 3.268, 18.681], [4.523, 5.055, 17.067], [9.805, 8.796, 17.05], [0.694, 8.802, 21.0], [9.802, 7.084, 19.136], [0.691, 5.305, 21.005], [0.722, 7.086, 17.505], [6.459, 2.981, 15.536], [2.166, 1.805, 22.384], [4.645, 0.044, 16.199], [8.707, 3.553, 22.76], [8.668, 1.809, 20.796], [4.933, 8.85, 17.266], [9.962, 0.104, 19.154], [3.421, 1.811, 20.8], [3.83, 7.082, 15.672], [10.078, 3.554, 21.289], [3.29, 1.918, 18.726], [0.719, 3.531, 14.386], [0.603, 3.62, 17.577], [8.658, 1.689, 18.66], [5.944, 8.803, 20.996], [-0.052, 0.221, 14.994], [9.876, 3.637, 19.161], [3.419, 8.802, 20.803], [3.457, 3.553, 22.758], [8.665, 5.303, 20.804], [2.165, 5.303, 22.388], [3.463, 8.63, 18.725], [5.721, -0.096, 14.686], [8.576, 8.959, 18.627], [2.164, 8.802, 22.387], [0.845, -0.013, 16.737], [8.707, 0.056, 22.75], [8.706, 7.054, 22.762], [7.414, 8.802, 22.384], [2.696, -0.015, 15.819], [10.082, 0.054, 21.283], [6.266, 3.552, 22.81], [3.416, 5.303, 20.802], [7.416, 1.805, 22.38], [3.456, 7.053, 22.757], [4.832, 0.054, 21.286], [6.268, 0.056, 22.81], [1.016, 3.552, 22.816], [3.217, 5.268, 18.659], [7.414, 5.302, 22.387], [5.285, 4.848, 14.146], [5.872, 3.539, 17.435], [1.019, 0.055, 22.81], [1.016, 7.056, 22.82], [6.266, 7.054, 22.812], [4.598, 3.544, 19.157], [4.016, 0.054, 19.153], [1.634, 1.712, 17.53], [4.828, 3.553, 21.284], [8.668, 8.8, 20.802], [2.063, 3.616, 19.014], [1.753, 9.02, 17.821], [0.694, 1.806, 20.996], [4.828, 7.052, 21.286], [7.352, 7.438, 18.188], [5.661, 6.879, 16.913], [6.737, 6.907, 15.153], [1.813, 5.252, 17.091], [4.814, 6.228, 11.427], [9.275, 8.448, 14.538], [2.123, 6.942, 18.963], [2.072, 1.338, 13.715], [8.352, 0.008, 10.654], [5.149, 9.357, 12.332], [7.642, 5.208, 13.184], [6.958, 5.256, 17.259], [4.678, 1.812, 17.251], [9.823, 5.38, 17.179], [2.073, 8.994, 11.959], [9.647, 2.171, 16.972], [8.794, 2.315, 14.563], [3.524, 5.028, 15.383]]}, "run_times": ["melt and quench of 2 cells with the learned potential PET-MAD, 64 runs (158 atoms): 1,966 to 4,964 s each on 4 vCPUs (AMD EPYC, Intel Xeon).", "r²SCAN relaxation, 126 runs (158 atoms): 101 to 1,729 s each on 16 vCPUs (AMD EPYC, Intel Xeon).", "HSE06 single point, 4 runs (158 atoms): 410 to 620 s each on 16 vCPUs (AMD EPYC)."]}